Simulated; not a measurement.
{"formula": "La3Ru2Zn", "space_group": "P4/mmm", "property": "plasma frequency and Fermi velocity", "method": {"name": "r²SCAN", "program": "The DFT code and BoltzTraP2 26.3.1", "known_error": "In our tests on 28 metals, its plasma frequencies missed the measured ones by 13% in the median and were mostly too high, most of all in the magnets Fe and FeSn, at 1.7 and 2.6 times the measured."}, "notes": ["BoltzTraP2 interpolated the bands from 889 irreducible k-points. The sums over the Fermi surface are at 300 K, without spin–orbit coupling. The plasma frequency is Drude's, unscreened. All electrons are taken to have one mean free path λ, which isn't calculated. Correlations that make electrons heavier are left out."], "values": {"plasma_frequency_eV": 4.33, "rms_fermi_velocity_1e5_m_per_s": 4.62, "resistivity_times_mean_free_path_1e-16_ohm_m2": 13.3, "lowest_plasma_frequency_eV": 3.17, "highest_plasma_frequency_eV": 4.8, "resistivity_times_mean_free_path_along_best_axis_1e-16_ohm_m2": 10.8, "resistivity_times_mean_free_path_along_worst_axis_1e-16_ohm_m2": 24.5}, "structure": {"cell": {"a": 3.563, "c": 11.278}, "sites": [["La", "1a", 0, 0, 0], ["La", "2g", 0, 0, 0.314], ["Ru", "2h", 0.5, 0.5, 0.1655], ["Zn", "1d", 0.5, 0.5, 0.5]], "relaxed_in": "r²SCAN", "starting_structure": "a calculated one from the Alexandria database"}, "ground_state": {"method": "r²SCAN", "program": "dft", "energy_above_hull_meV_per_atom": 182, "magnetic_order": "none"}, "notes_on_the_results": {"notes": ["The plasma frequency is 4.80 eV in the ab plane and 3.17 along c, with a root mean square of 4.33. On their own k-mesh, these sums have 0.80 states per eV and atom at the Fermi level.", "The resistivity times λ is 10.8 × 10⁻¹⁶ Ω m² in the ab plane and 24.5 along c, with a harmonic mean of 13.3."]}, "run_times": {"this_property": ["r²SCAN single point with band energies, 2 runs (6 atoms, 324 k-points): 17 s (bands at 140 k-points) and 32 s (bands at 60 k-points) on 4 vCPUs (Intel Xeon).", "r²SCAN single point with band energies, 5 runs (6 atoms, 324 k-points): from 10 s (bands at 355 k-points) to 20 s (bands at 320 k-points) on 16 vCPUs (Intel Xeon), summing to 73 s.", "BoltzTraP2, band interpolation and Boltzmann transport, 4 runs (6 atoms, 5 bands): from 5 s (60 irreducible k-points) to 11 s (889 irreducible k-points) on 4 vCPUs (AMD EPYC), summing to 28 s.", "Together these used 25 vCPU-minutes."]}}